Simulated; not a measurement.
{"material": "amorphous La₀.₆Al₀.₄O₀.₉₁N₀.₃₉ on 4H-SiC", "family": "amorphous insulators on GaN and silicon carbide", "design": {"channel": "4H-SiC", "host": "La", "guest": "Al", "share": 0.4, "nitrogen": 0.3}, "what": "one periodic stack of amorphous La₀.₆Al₀.₄O₀.₉₁N₀.₃₉ and 4H-SiC(0001), with two interfaces", "formula": "Al18La27C120H24N21O48Si120", "method": "Quenched from the melt with the learned potential PET-MAD, and partly relaxed in r²SCAN with the channel's inner planes held. The barriers use this stack's line-up, HSE06 edges for the channel, and dielectric-dependent PBE0 edges for the vibrating glass. The channel is two mirrored halves, whose backs are capped with hydrogen and face each other across a gap.", "check_against_measurements": {"summary": "Barriers for holes were compared with 18 photoemission values from three groups, mostly of simple oxides on GaN. A change of insulator within one group's values was 0.63 eV off, against 1.03 eV for predicting no change, but among the metal oxides alone it was hardly better than predicting no change. Barriers for electrons failed the same check (1.6 eV off, no better than no change), and oxynitrides, the interface's own dipole and the other properties are unchecked.", "properties": {"barrier for holes": {"bar": "missed, with an error in a change of 0.63 eV, where 0.5 was allowed and predicting no change gives 1.03", "least_change_taken_as_resolved": "0.65 eV"}}, "failed": {"barrier for electrons": "an error in a change of 1.63 eV, against a bar of 0.50 and 1.60 for predicting no change"}}, "known_limit": "Against 12 measured cases on GaN and SiC, ten of this method's conduction edges were within about 0.8 eV, as often high as low. MgO's was about 3 eV too low, and that of an oxide of Al and Ti 1.5 eV too high. So a change in the barrier for electrons between insulators was no better than predicting none.", "caveats": ["By our own rule, a cell is partly crystallised if its cations' strongest Bragg peak is over half a perfect crystal's. Glassy ones have 0.15 to 0.4 of it, and some lie between.", "The hybrid's gaps of these glasses can miss those of real films by about 2 eV either way. Silica's is 9.9 eV against a measured 8.9 (Afanas'ev and Stesmans, 2000), and MgO's barriers on GaN are 2.3 eV for holes and 0.1 for electrons, against a measured 1.2 and 2.8 (Supardan and colleagues, 2019)."], "quench_ps": 13.8, "partly_crystallised": false, "strongest_bragg_peak_of_the_cations": 0.247, "barriers_ev": {"electrons": 0.324, "holes": 0.397}, "r2scan_gap_at_one_k_point_ev": 1.081, "largest_force_left_ev_angstrom": 0.582, "structure_from_learned_potential": {"lattice_angstrom": [[9.228, 5.328, 0.0], [-9.228, 5.328, 0.0], [0.0, 0.0, 47.514]], "sites_fractional": [["Si", 0.9971, 0.5026, 0.5766], ["Si", 0.1712, 0.8348, 0.5709], ["Si", 0.0041, 0.0033, 0.5676], ["Si", 0.1695, 0.3352, 0.5767], ["Si", 0.3328, 0.668, 0.5801], ["Si", 0.3186, 0.1502, 0.578], ["Si", 0.4999, 0.4982, 0.5789], ["Si", 0.6657, 0.8293, 0.5804], ["Si", 0.5026, 0.9979, 0.5792], ["Si", 0.6616, 0.3344, 0.5775], ["Si", 0.8391, 0.6718, 0.5755], ["Si", 0.8379, 0.1759, 0.5803], ["C", 0.1666, 0.6653, 0.5631], ["C", 0.3386, 0.9995, 0.5624], ["C", 0.1683, 0.1706, 0.5615], ["C", 0.3353, 0.5025, 0.5647], ["C", 0.5015, 0.8321, 0.5647], ["C", 0.4909, 0.3265, 0.5649], ["C", 0.6677, 0.6659, 0.5645], ["C", 0.8337, 0.0009, 0.5655], ["C", 0.6681, 0.1682, 0.5651], ["C", 0.8304, 0.5004, 0.5632], ["C", 0.005, 0.8362, 0.5611], ["C", 0.0022, 0.3365, 0.564], ["Si", 0.1675, 0.6662, 0.5233], ["Si", 0.3356, 0.0006, 0.5232], ["Si", 0.1681, 0.1687, 0.5224], ["Si", 0.3343, 0.5013, 0.5247], ["Si", 0.5002, 0.8326, 0.525], ["Si", 0.498, 0.332, 0.5247], ["Si", 0.6654, 0.6659, 0.5245], ["Si", 0.832, 0.0004, 0.524], ["Si", 0.6671, 0.167, 0.5249], ["Si", 0.8319, 0.4991, 0.5238], ["Si", 0.0005, 0.8331, 0.5217], ["Si", 0.9998, 0.3337, 0.5243], ["C", 0.1667, 0.5, 0.5106], ["C", 0.3333, 0.8333, 0.5106], ["C", 0.1667, 1.0, 0.5106], ["C", 0.3333, 0.3333, 0.5106], ["C", 0.5, 0.6667, 0.5106], ["C", 0.5, 0.1667, 0.5106], ["C", 0.6667, 0.5, 0.5106], ["C", 0.8333, 0.8333, 0.5106], ["C", 0.6667, 1.0, 0.5106], ["C", 0.8333, 0.3333, 0.5106], ["C", 0.0, 0.6667, 0.5106], ["C", 0.0, 0.1667, 0.5106], ["Si", 0.1667, 0.5, 0.4708], ["Si", 0.3333, 0.8333, 0.4708], ["Si", 0.1667, 1.0, 0.4708], ["Si", 0.3333, 0.3333, 0.4708], ["Si", 0.5, 0.6667, 0.4708], ["Si", 0.5, 0.1667, 0.4708], ["Si", 0.6667, 0.5, 0.4708], ["Si", 0.8333, 0.8333, 0.4708], ["Si", 0.6667, 1.0, 0.4708], ["Si", 0.8333, 0.3333, 0.4708], ["Si", 0.0, 0.6667, 0.4708], ["Si", 0.0, 0.1667, 0.4708], ["C", 0.1667, 0.6667, 0.4575], ["C", 0.3333, 0.0, 0.4575], ["C", 0.1667, 0.1667, 0.4575], ["C", 0.3333, 0.5, 0.4575], ["C", 0.5, 0.8333, 0.4575], ["C", 0.5, 0.3333, 0.4575], ["C", 0.6667, 0.6667, 0.4575], ["C", 0.8333, 0.0, 0.4575], ["C", 0.6667, 0.1667, 0.4575], ["C", 0.8333, 0.5, 0.4575], ["C", 0.0, 0.8333, 0.4575], ["C", 0.0, 0.3333, 0.4575], ["Si", 0.1667, 0.6667, 0.4178], ["Si", 0.3333, 0.0, 0.4178], ["Si", 0.1667, 0.1667, 0.4178], ["Si", 0.3333, 0.5, 0.4178], ["Si", 0.5, 0.8333, 0.4178], ["Si", 0.5, 0.3333, 0.4178], ["Si", 0.6667, 0.6667, 0.4178], ["Si", 0.8333, 0.0, 0.4178], ["Si", 0.6667, 0.1667, 0.4178], ["Si", 0.8333, 0.5, 0.4178], ["Si", 0.0, 0.8333, 0.4178], ["Si", 0.0, 0.3333, 0.4178], ["C", 1.0, 0.5, 0.4046], ["C", 0.1667, 0.8333, 0.4046], ["C", 0.0, 0.0, 0.4046], ["C", 0.1667, 0.3333, 0.4046], ["C", 0.3333, 0.6667, 0.4046], ["C", 0.3333, 0.1667, 0.4046], ["C", 0.5, 0.5, 0.4046], ["C", 0.6667, 0.8333, 0.4046], ["C", 0.5, 1.0, 0.4046], ["C", 0.6667, 0.3333, 0.4046], ["C", 0.8333, 0.6667, 0.4046], ["C", 0.8333, 0.1667, 0.4046], ["Si", 1.0, 0.5, 0.3648], ["Si", 0.1667, 0.8333, 0.3648], ["Si", 0.0, 0.0, 0.3648], ["Si", 0.1667, 0.3333, 0.3648], ["Si", 0.3333, 0.6667, 0.3648], ["Si", 0.3333, 0.1667, 0.3648], ["Si", 0.5, 0.5, 0.3648], ["Si", 0.6667, 0.8333, 0.3648], ["Si", 0.5, 1.0, 0.3648], ["Si", 0.6667, 0.3333, 0.3648], ["Si", 0.8333, 0.6667, 0.3648], ["Si", 0.8333, 0.1667, 0.3648], ["C", 0.1667, 0.6667, 0.3515], ["C", 0.3333, 0.0, 0.3515], ["C", 0.1667, 0.1667, 0.3515], ["C", 0.3333, 0.5, 0.3515], ["C", 0.5, 0.8333, 0.3515], ["C", 0.5, 0.3333, 0.3515], ["C", 0.6667, 0.6667, 0.3515], ["C", 0.8333, 0.0, 0.3515], ["C", 0.6667, 0.1667, 0.3515], ["C", 0.8333, 0.5, 0.3515], ["C", 0.0, 0.8333, 0.3515], ["C", 0.0, 0.3333, 0.3515], ["H", 0.1667, 0.6667, 0.329], ["H", 0.3333, 0.0, 0.329], ["H", 0.1667, 0.1667, 0.329], ["H", 0.3333, 0.5, 0.329], ["H", 0.5, 0.8333, 0.329], ["H", 0.5, 0.3333, 0.329], ["H", 0.6667, 0.6667, 0.329], ["H", 0.8333, 0.0, 0.329], ["H", 0.6667, 0.1667, 0.329], ["H", 0.8333, 0.5, 0.329], ["H", 0.0, 0.8333, 0.329], ["H", 0.0, 0.3333, 0.329], ["Si", 0.9941, 0.4994, 0.9979], ["Si", 0.1647, 0.8305, 0.9987], ["Si", 0.0146, 0.0066, 0.9958], ["Si", 0.1657, 0.3389, 0.0007], ["Si", 0.3328, 0.6674, 0.003], ["Si", 0.3328, 0.167, 0.0078], ["Si", 0.4987, 0.4975, 0.9986], ["Si", 0.6644, 0.8321, 0.0006], ["Si", 0.4995, 0.9986, 0.0006], ["Si", 0.6672, 0.328, 0.9998], ["Si", 0.8343, 0.6751, 0.9994], ["Si", 0.8331, 0.1628, 0.9968], ["C", 0.1635, 0.6656, 0.013], ["C", 0.331, 0.9984, 0.0131], ["C", 0.1681, 0.172, 0.0133], ["C", 0.3344, 0.4996, 0.0138], ["C", 0.5006, 0.8347, 0.0145], ["C", 0.5019, 0.3334, 0.013], ["C", 0.6638, 0.6654, 0.0131], ["C", 0.8379, 0.9984, 0.0107], ["C", 0.6679, 0.1638, 0.013], ["C", 0.8299, 0.5022, 0.0121], ["C", 0.0038, 0.8378, 0.0123], ["C", 0.9964, 0.3328, 0.0127], ["Si", 0.1649, 0.6659, 0.0528], ["Si", 0.3326, 0.9988, 0.0537], ["Si", 0.1655, 0.1671, 0.0537], ["Si", 0.3336, 0.5, 0.0533], ["Si", 0.501, 0.834, 0.0537], ["Si", 0.5012, 0.3345, 0.0536], ["Si", 0.6662, 0.6666, 0.0528], ["Si", 0.8347, 0.9997, 0.0517], ["Si", 0.6682, 0.1664, 0.0527], ["Si", 0.8332, 0.5005, 0.0523], ["Si", 0.0002, 0.834, 0.0523], ["Si", 0.9987, 0.3333, 0.0524], ["C", 0.1667, 0.5, 0.0661], ["C", 0.3333, 0.8333, 0.0661], ["C", 0.1667, 1.0, 0.0661], ["C", 0.3333, 0.3333, 0.0661], ["C", 0.5, 0.6667, 0.0661], ["C", 0.5, 0.1667, 0.0661], ["C", 0.6667, 0.5, 0.0661], ["C", 0.8333, 0.8333, 0.0661], ["C", 0.6667, 1.0, 0.0661], ["C", 0.8333, 0.3333, 0.0661], ["C", 0.0, 0.6667, 0.0661], ["C", 0.0, 0.1667, 0.0661], ["Si", 0.1667, 0.5, 0.106], ["Si", 0.3333, 0.8333, 0.106], ["Si", 0.1667, 1.0, 0.106], ["Si", 0.3333, 0.3333, 0.106], ["Si", 0.5, 0.6667, 0.106], ["Si", 0.5, 0.1667, 0.106], ["Si", 0.6667, 0.5, 0.106], ["Si", 0.8333, 0.8333, 0.106], ["Si", 0.6667, 1.0, 0.106], ["Si", 0.8333, 0.3333, 0.106], ["Si", 0.0, 0.6667, 0.106], ["Si", 0.0, 0.1667, 0.106], ["C", 0.1667, 0.6667, 0.1193], ["C", 0.3333, 0.0, 0.1193], ["C", 0.1667, 0.1667, 0.1193], ["C", 0.3333, 0.5, 0.1193], ["C", 0.5, 0.8333, 0.1193], ["C", 0.5, 0.3333, 0.1193], ["C", 0.6667, 0.6667, 0.1193], ["C", 0.8333, 0.0, 0.1193], ["C", 0.6667, 0.1667, 0.1193], ["C", 0.8333, 0.5, 0.1193], ["C", 0.0, 0.8333, 0.1193], ["C", 0.0, 0.3333, 0.1193], ["Si", 0.1667, 0.6667, 0.159], ["Si", 0.3333, 0.0, 0.159], ["Si", 0.1667, 0.1667, 0.159], ["Si", 0.3333, 0.5, 0.159], ["Si", 0.5, 0.8333, 0.159], ["Si", 0.5, 0.3333, 0.159], ["Si", 0.6667, 0.6667, 0.159], ["Si", 0.8333, 0.0, 0.159], ["Si", 0.6667, 0.1667, 0.159], ["Si", 0.8333, 0.5, 0.159], ["Si", 0.0, 0.8333, 0.159], ["Si", 0.0, 0.3333, 0.159], ["C", 1.0, 0.5, 0.1721], ["C", 0.1667, 0.8333, 0.1721], ["C", 0.0, 0.0, 0.1721], ["C", 0.1667, 0.3333, 0.1721], ["C", 0.3333, 0.6667, 0.1721], ["C", 0.3333, 0.1667, 0.1721], ["C", 0.5, 0.5, 0.1721], ["C", 0.6667, 0.8333, 0.1721], ["C", 0.5, 1.0, 0.1721], ["C", 0.6667, 0.3333, 0.1721], ["C", 0.8333, 0.6667, 0.1721], ["C", 0.8333, 0.1667, 0.1721], ["Si", 1.0, 0.5, 0.212], ["Si", 0.1667, 0.8333, 0.212], ["Si", 0.0, 0.0, 0.212], ["Si", 0.1667, 0.3333, 0.212], ["Si", 0.3333, 0.6667, 0.212], ["Si", 0.3333, 0.1667, 0.212], ["Si", 0.5, 0.5, 0.212], ["Si", 0.6667, 0.8333, 0.212], ["Si", 0.5, 1.0, 0.212], ["Si", 0.6667, 0.3333, 0.212], ["Si", 0.8333, 0.6667, 0.212], ["Si", 0.8333, 0.1667, 0.212], ["C", 0.1667, 0.6667, 0.2252], ["C", 0.3333, 0.0, 0.2252], ["C", 0.1667, 0.1667, 0.2252], ["C", 0.3333, 0.5, 0.2252], ["C", 0.5, 0.8333, 0.2252], ["C", 0.5, 0.3333, 0.2252], ["C", 0.6667, 0.6667, 0.2252], ["C", 0.8333, 0.0, 0.2252], ["C", 0.6667, 0.1667, 0.2252], ["C", 0.8333, 0.5, 0.2252], ["C", 0.0, 0.8333, 0.2252], ["C", 0.0, 0.3333, 0.2252], ["H", 0.1667, 0.6667, 0.2478], ["H", 0.3333, 0.0, 0.2478], ["H", 0.1667, 0.1667, 0.2478], ["H", 0.3333, 0.5, 0.2478], ["H", 0.5, 0.8333, 0.2478], ["H", 0.5, 0.3333, 0.2478], ["H", 0.6667, 0.6667, 0.2478], ["H", 0.8333, 0.0, 0.2478], ["H", 0.6667, 0.1667, 0.2478], ["H", 0.8333, 0.5, 0.2478], ["H", 0.0, 0.8333, 0.2478], ["H", 0.0, 0.3333, 0.2478], ["O", 0.5468, 0.4189, 0.6919], ["La", 0.2217, 0.4409, 0.7425], ["Al", 0.7013, 0.4004, 0.6996], ["O", 0.3828, 0.9277, 0.9105], ["La", 0.6126, 0.9987, 0.7107], ["La", 0.6287, 0.7803, 0.7603], ["O", 0.6528, 0.3116, 0.9657], ["O", 0.0006, 0.5195, 0.6101], ["O", 0.2254, 0.507, 0.8209], ["O", 0.6816, 0.7024, 0.9009], ["La", 0.1788, 0.7651, 0.7453], ["O", 0.1048, 0.2007, 0.7255], ["O", 0.074, 0.3891, 0.9161], ["N", 0.3754, 0.1628, 0.8135], ["N", 0.4923, 0.9877, 0.615], ["N", 0.8137, 0.4395, 0.6673], ["La", 0.1389, 0.9299, 0.8448], ["N", 0.6916, 0.3655, 0.7858], ["La", 0.0466, 0.0295, 0.7671], ["O", 0.2323, 0.2962, 0.7799], ["La", 0.2609, 0.8897, 0.6385], ["O", 0.4763, 0.8426, 0.6666], ["O", 0.6879, 0.2191, 0.8683], ["La", 0.4906, 0.2718, 0.8721], ["Al", 0.5052, 0.8236, 0.6291], ["La", 0.9724, 0.4595, 0.8728], ["N", 0.986, 0.4934, 0.962], ["Al", 0.7945, 0.8758, 0.8289], ["Al", 0.8648, 0.8814, 0.6941], ["O", 0.9979, 0.3639, 0.7028], ["N", 0.7203, 0.0002, 0.836], ["Al", 0.0649, 0.4742, 0.8035], ["O", 0.6489, 0.2283, 0.7148], ["O", 0.5056, 0.493, 0.6133], ["La", 0.1185, 0.4671, 0.6409], ["O", 0.8503, 0.7637, 0.8478], ["Al", 0.9735, 0.5213, 0.6923], ["O", 0.4277, 0.4574, 0.8742], ["La", 0.6151, 0.1153, 0.9319], ["O", 0.3676, 0.0906, 0.6665], ["Al", 0.5267, 0.5606, 0.7069], ["N", 0.4447, 0.9303, 0.7877], ["O", 0.1725, 0.8288, 0.9643], ["La", 0.8283, 0.6048, 0.8033], ["Al", 0.8363, 0.7149, 0.8839], ["N", 0.1576, 0.659, 0.6804], ["La", 0.2069, 0.9928, 0.9277], ["O", 0.6574, 0.3473, 0.6118], ["La", 0.8466, 0.9393, 0.9343], ["La", 0.6015, 0.1407, 0.8157], ["O", 0.1677, 0.6881, 0.8839], ["La", 0.2335, 0.086, 0.7054], ["O", 0.3616, 0.9194, 0.8483], ["O", 0.1765, 0.3217, 0.6107], ["O", 0.4734, 0.5231, 0.7437], ["O", 0.3459, 0.67, 0.9687], ["Al", 0.3161, 0.0004, 0.7881], ["O", 0.9799, 0.5408, 0.8267], ["N", 0.089, 0.5375, 0.7666], ["O", 0.1577, 0.3441, 0.966], ["La", 0.7128, 0.5052, 0.9378], ["Al", 0.3517, 0.8281, 0.8796], ["O", 0.8329, 0.6975, 0.9653], ["Al", 0.7684, 0.106, 0.8695], ["O", 0.1281, 0.8636, 0.7933], ["N", 0.836, 0.1592, 0.9605], ["O", 0.7496, 0.0371, 0.9029], ["O", 0.8803, 0.7104, 0.6081], ["Al", 0.0111, 0.2085, 0.6953], ["N", 0.2551, 0.0914, 0.6113], ["La", 0.2884, 0.3526, 0.9252], ["O", 0.8474, 0.0425, 0.6875], ["Al", 0.3418, 0.7008, 0.6893], ["O", 0.447, 0.2482, 0.9185], ["N", 0.2957, 0.0634, 0.7515], ["N", 0.0636, 0.0313, 0.9606], ["O", 0.3937, 0.7778, 0.7243], ["La", 0.9284, 0.0197, 0.6307], ["Al", 0.9055, 0.1454, 0.8237], ["La", 0.4596, 0.3097, 0.7679], ["O", 0.9329, 0.2801, 0.7994], ["O", 0.4051, 0.6122, 0.9198], ["Al", 0.4888, 0.6583, 0.9531], ["O", 0.8084, 0.5378, 0.889], ["Al", 0.8503, 0.7021, 0.7293], ["O", 0.9557, 0.2349, 0.8572], ["La", 0.1855, 0.6563, 0.9342], ["O", 0.8306, 0.7415, 0.765], ["N", 0.325, 0.6747, 0.6159], ["La", 0.4259, 0.7595, 0.8213], ["La", 0.3471, 0.2853, 0.6415], ["O", 0.3704, 0.5497, 0.691], ["O", 0.642, 0.8178, 0.9653], ["N", 0.8614, 0.5374, 0.7226], ["La", 0.738, 0.5993, 0.6439], ["O", 0.9871, 0.8577, 0.9013], ["N", 0.8527, 0.1846, 0.6159], ["La", 0.6819, 0.2017, 0.6427], ["O", 0.6521, 0.7376, 0.808], ["O", 0.4829, 0.9881, 0.967], ["Al", 0.503, 0.6355, 0.888], ["O", 0.1226, 0.2129, 0.6671], ["La", 0.8383, 0.3269, 0.7533], ["Al", 0.9928, 0.3324, 0.9503], ["O", 0.7502, 0.0222, 0.7481], ["N", 0.986, 0.0308, 0.8172], ["O", 0.2412, 0.1358, 0.8718], ["N", 0.7017, 0.729, 0.7107], ["O", 0.4613, 0.7521, 0.8702], ["N", 0.0084, 0.883, 0.7183], ["La", 0.232, 0.2905, 0.8297], ["N", 0.4943, 0.4965, 0.9623], ["O", 0.8993, 0.839, 0.6604], ["N", 0.6734, 0.8347, 0.6162]]}, "structure_after_r2scan": {"lattice_angstrom": [[9.228, 5.328, 0.0], [-9.228, 5.328, 0.0], [0.0, 0.0, 47.514]], "sites_fractional": [["Si", 0.9965, 0.5013, 0.577], ["Si", 0.1698, 0.8337, 0.5679], ["Si", 0.0037, 0.0024, 0.5668], ["Si", 0.1717, 0.3355, 0.5767], ["Si", 0.334, 0.6669, 0.5799], ["Si", 0.3198, 0.1501, 0.5791], ["Si", 0.5013, 0.4977, 0.5789], ["Si", 0.666, 0.8278, 0.5804], ["Si", 0.5042, 0.9965, 0.5792], ["Si", 0.6623, 0.3331, 0.5782], ["Si", 0.8393, 0.6709, 0.5752], ["Si", 0.8406, 0.1754, 0.5804], ["C", 0.1664, 0.665, 0.5635], ["C", 0.3384, 0.9988, 0.5631], ["C", 0.1688, 0.169, 0.5621], ["C", 0.3369, 0.5024, 0.5645], ["C", 0.502, 0.8312, 0.5645], ["C", 0.4922, 0.326, 0.5651], ["C", 0.6683, 0.6652, 0.5643], ["C", 0.8341, 0.9999, 0.5654], ["C", 0.6692, 0.1677, 0.5654], ["C", 0.8307, 0.4993, 0.5635], ["C", 0.0039, 0.8354, 0.5604], ["C", 0.0039, 0.3368, 0.5641], ["Si", 0.1674, 0.6658, 0.5232], ["Si", 0.336, 0.0007, 0.5231], ["Si", 0.1683, 0.1688, 0.5226], ["Si", 0.3348, 0.5015, 0.5247], ["Si", 0.5005, 0.832, 0.525], ["Si", 0.4981, 0.3316, 0.525], ["Si", 0.6652, 0.6652, 0.5246], ["Si", 0.8322, 0.0002, 0.5238], ["Si", 0.6676, 0.167, 0.5252], ["Si", 0.8313, 0.4984, 0.524], ["Si", 0.9999, 0.8328, 0.5211], ["Si", 0.0, 0.334, 0.5245], ["C", 0.1667, 0.5, 0.5106], ["C", 0.3333, 0.8333, 0.5106], ["C", 0.1667, 1.0, 0.5106], ["C", 0.3333, 0.3333, 0.5106], ["C", 0.5, 0.6667, 0.5106], ["C", 0.5, 0.1667, 0.5106], ["C", 0.6667, 0.5, 0.5106], ["C", 0.8333, 0.8333, 0.5106], ["C", 0.6667, 1.0, 0.5106], ["C", 0.8333, 0.3333, 0.5106], ["C", 0.0, 0.6667, 0.5106], ["C", 0.0, 0.1667, 0.5106], ["Si", 0.1667, 0.5, 0.4708], ["Si", 0.3333, 0.8333, 0.4708], ["Si", 0.1667, 1.0, 0.4708], ["Si", 0.3333, 0.3333, 0.4708], ["Si", 0.5, 0.6667, 0.4708], ["Si", 0.5, 0.1667, 0.4708], ["Si", 0.6667, 0.5, 0.4708], ["Si", 0.8333, 0.8333, 0.4708], ["Si", 0.6667, 1.0, 0.4708], ["Si", 0.8333, 0.3333, 0.4708], ["Si", 0.0, 0.6667, 0.4708], ["Si", 0.0, 0.1667, 0.4708], ["C", 0.1667, 0.6667, 0.4575], ["C", 0.3333, 0.0, 0.4575], ["C", 0.1667, 0.1667, 0.4575], ["C", 0.3333, 0.5, 0.4575], ["C", 0.5, 0.8333, 0.4575], ["C", 0.5, 0.3333, 0.4575], ["C", 0.6667, 0.6667, 0.4575], ["C", 0.8333, 0.0, 0.4575], ["C", 0.6667, 0.1667, 0.4575], ["C", 0.8333, 0.5, 0.4575], ["C", 0.0, 0.8333, 0.4575], ["C", 0.0, 0.3333, 0.4575], ["Si", 0.1667, 0.6667, 0.4178], ["Si", 0.3333, 0.0, 0.4178], ["Si", 0.1667, 0.1667, 0.4178], ["Si", 0.3333, 0.5, 0.4178], ["Si", 0.5, 0.8333, 0.4178], ["Si", 0.5, 0.3333, 0.4178], ["Si", 0.6667, 0.6667, 0.4178], ["Si", 0.8333, 0.0, 0.4178], ["Si", 0.6667, 0.1667, 0.4178], ["Si", 0.8333, 0.5, 0.4178], ["Si", 0.0, 0.8333, 0.4178], ["Si", 0.0, 0.3333, 0.4178], ["C", 1.0, 0.5, 0.4046], ["C", 0.1667, 0.8333, 0.4046], ["C", 0.0, 0.0, 0.4046], ["C", 0.1667, 0.3333, 0.4046], ["C", 0.3333, 0.6667, 0.4046], ["C", 0.3333, 0.1667, 0.4046], ["C", 0.5, 0.5, 0.4046], ["C", 0.6667, 0.8333, 0.4046], ["C", 0.5, 1.0, 0.4046], ["C", 0.6667, 0.3333, 0.4046], ["C", 0.8333, 0.6667, 0.4046], ["C", 0.8333, 0.1667, 0.4046], ["Si", 1.0, 0.5, 0.3648], ["Si", 0.1667, 0.8333, 0.3648], ["Si", 0.0, 0.0, 0.3648], ["Si", 0.1667, 0.3333, 0.3648], ["Si", 0.3333, 0.6667, 0.3648], ["Si", 0.3333, 0.1667, 0.3648], ["Si", 0.5, 0.5, 0.3648], ["Si", 0.6667, 0.8333, 0.3648], ["Si", 0.5, 1.0, 0.3648], ["Si", 0.6667, 0.3333, 0.3648], ["Si", 0.8333, 0.6667, 0.3648], ["Si", 0.8333, 0.1667, 0.3648], ["C", 0.1667, 0.6667, 0.3515], ["C", 0.3333, 0.0, 0.3515], ["C", 0.1667, 0.1667, 0.3515], ["C", 0.3333, 0.5, 0.3515], ["C", 0.5, 0.8333, 0.3515], ["C", 0.5, 0.3333, 0.3515], ["C", 0.6667, 0.6667, 0.3515], ["C", 0.8333, 0.0, 0.3515], ["C", 0.6667, 0.1667, 0.3515], ["C", 0.8333, 0.5, 0.3515], ["C", 0.0, 0.8333, 0.3515], ["C", 0.0, 0.3333, 0.3515], ["H", 0.1667, 0.6667, 0.329], ["H", 0.3333, 0.0, 0.329], ["H", 0.1667, 0.1667, 0.329], ["H", 0.3333, 0.5, 0.329], ["H", 0.5, 0.8333, 0.329], ["H", 0.5, 0.3333, 0.329], ["H", 0.6667, 0.6667, 0.329], ["H", 0.8333, 0.0, 0.329], ["H", 0.6667, 0.1667, 0.329], ["H", 0.8333, 0.5, 0.329], ["H", 0.0, 0.8333, 0.329], ["H", 0.0, 0.3333, 0.329], ["Si", 0.9943, 0.4986, 0.9978], ["Si", 0.1647, 0.8284, 0.9991], ["Si", 0.0166, 0.0063, 0.9963], ["Si", 0.1657, 0.3383, 0.0009], ["Si", 0.3327, 0.6666, 0.003], ["Si", 0.3317, 0.1659, 0.0069], ["Si", 0.4987, 0.4967, 0.9987], ["Si", 0.6646, 0.8322, 0.0007], ["Si", 0.4987, 0.9984, 0.0005], ["Si", 0.6662, 0.3267, 0.9995], ["Si", 0.8343, 0.6748, 0.9997], ["Si", 0.8329, 0.1618, 0.9969], ["C", 0.1638, 0.6641, 0.0133], ["C", 0.3304, 0.9977, 0.0133], ["C", 0.1682, 0.1721, 0.0138], ["C", 0.3344, 0.4992, 0.014], ["C", 0.5004, 0.8345, 0.0145], ["C", 0.5011, 0.3317, 0.0129], ["C", 0.6642, 0.6654, 0.0133], ["C", 0.8381, 0.9979, 0.0108], ["C", 0.6678, 0.1634, 0.013], ["C", 0.8298, 0.5015, 0.012], ["C", 0.004, 0.8363, 0.0126], ["C", 0.9962, 0.332, 0.0128], ["Si", 0.1648, 0.6654, 0.0528], ["Si", 0.3325, 0.999, 0.0536], ["Si", 0.1658, 0.1673, 0.0537], ["Si", 0.3336, 0.4998, 0.0532], ["Si", 0.5009, 0.834, 0.0535], ["Si", 0.5007, 0.3338, 0.0535], ["Si", 0.6659, 0.6664, 0.0528], ["Si", 0.8346, 0.9994, 0.0517], ["Si", 0.6681, 0.1662, 0.0525], ["Si", 0.8331, 0.5002, 0.0521], ["Si", 0.0003, 0.8338, 0.0523], ["Si", 0.9986, 0.3332, 0.0523], ["C", 0.1667, 0.5, 0.0661], ["C", 0.3333, 0.8333, 0.0661], ["C", 0.1667, 1.0, 0.0661], ["C", 0.3333, 0.3333, 0.0661], ["C", 0.5, 0.6667, 0.0661], ["C", 0.5, 0.1667, 0.0661], ["C", 0.6667, 0.5, 0.0661], ["C", 0.8333, 0.8333, 0.0661], ["C", 0.6667, 1.0, 0.0661], ["C", 0.8333, 0.3333, 0.0661], ["C", 0.0, 0.6667, 0.0661], ["C", 0.0, 0.1667, 0.0661], ["Si", 0.1667, 0.5, 0.106], ["Si", 0.3333, 0.8333, 0.106], ["Si", 0.1667, 1.0, 0.106], ["Si", 0.3333, 0.3333, 0.106], ["Si", 0.5, 0.6667, 0.106], ["Si", 0.5, 0.1667, 0.106], ["Si", 0.6667, 0.5, 0.106], ["Si", 0.8333, 0.8333, 0.106], ["Si", 0.6667, 1.0, 0.106], ["Si", 0.8333, 0.3333, 0.106], ["Si", 0.0, 0.6667, 0.106], ["Si", 0.0, 0.1667, 0.106], ["C", 0.1667, 0.6667, 0.1193], ["C", 0.3333, 0.0, 0.1193], ["C", 0.1667, 0.1667, 0.1193], ["C", 0.3333, 0.5, 0.1193], ["C", 0.5, 0.8333, 0.1193], ["C", 0.5, 0.3333, 0.1193], ["C", 0.6667, 0.6667, 0.1193], ["C", 0.8333, 0.0, 0.1193], ["C", 0.6667, 0.1667, 0.1193], ["C", 0.8333, 0.5, 0.1193], ["C", 0.0, 0.8333, 0.1193], ["C", 0.0, 0.3333, 0.1193], ["Si", 0.1667, 0.6667, 0.159], ["Si", 0.3333, 0.0, 0.159], ["Si", 0.1667, 0.1667, 0.159], ["Si", 0.3333, 0.5, 0.159], ["Si", 0.5, 0.8333, 0.159], ["Si", 0.5, 0.3333, 0.159], ["Si", 0.6667, 0.6667, 0.159], ["Si", 0.8333, 0.0, 0.159], ["Si", 0.6667, 0.1667, 0.159], ["Si", 0.8333, 0.5, 0.159], ["Si", 0.0, 0.8333, 0.159], ["Si", 0.0, 0.3333, 0.159], ["C", 1.0, 0.5, 0.1721], ["C", 0.1667, 0.8333, 0.1721], ["C", 0.0, 0.0, 0.1721], ["C", 0.1667, 0.3333, 0.1721], ["C", 0.3333, 0.6667, 0.1721], ["C", 0.3333, 0.1667, 0.1721], ["C", 0.5, 0.5, 0.1721], ["C", 0.6667, 0.8333, 0.1721], ["C", 0.5, 1.0, 0.1721], ["C", 0.6667, 0.3333, 0.1721], ["C", 0.8333, 0.6667, 0.1721], ["C", 0.8333, 0.1667, 0.1721], ["Si", 1.0, 0.5, 0.212], ["Si", 0.1667, 0.8333, 0.212], ["Si", 0.0, 0.0, 0.212], ["Si", 0.1667, 0.3333, 0.212], ["Si", 0.3333, 0.6667, 0.212], ["Si", 0.3333, 0.1667, 0.212], ["Si", 0.5, 0.5, 0.212], ["Si", 0.6667, 0.8333, 0.212], ["Si", 0.5, 1.0, 0.212], ["Si", 0.6667, 0.3333, 0.212], ["Si", 0.8333, 0.6667, 0.212], ["Si", 0.8333, 0.1667, 0.212], ["C", 0.1667, 0.6667, 0.2252], ["C", 0.3333, 0.0, 0.2252], ["C", 0.1667, 0.1667, 0.2252], ["C", 0.3333, 0.5, 0.2252], ["C", 0.5, 0.8333, 0.2252], ["C", 0.5, 0.3333, 0.2252], ["C", 0.6667, 0.6667, 0.2252], ["C", 0.8333, 0.0, 0.2252], ["C", 0.6667, 0.1667, 0.2252], ["C", 0.8333, 0.5, 0.2252], ["C", 0.0, 0.8333, 0.2252], ["C", 0.0, 0.3333, 0.2252], ["H", 0.1667, 0.6667, 0.2478], ["H", 0.3333, 0.0, 0.2478], ["H", 0.1667, 0.1667, 0.2478], ["H", 0.3333, 0.5, 0.2478], ["H", 0.5, 0.8333, 0.2478], ["H", 0.5, 0.3333, 0.2478], ["H", 0.6667, 0.6667, 0.2478], ["H", 0.8333, 0.0, 0.2478], ["H", 0.6667, 0.1667, 0.2478], ["H", 0.8333, 0.5, 0.2478], ["H", 0.0, 0.8333, 0.2478], ["H", 0.0, 0.3333, 0.2478], ["O", 0.5549, 0.4287, 0.686], ["La", 0.221, 0.4268, 0.7411], ["Al", 0.6996, 0.4058, 0.6996], ["O", 0.3857, 0.9175, 0.9104], ["La", 0.5342, 0.0091, 0.7136], ["La", 0.6209, 0.7902, 0.7565], ["O", 0.6527, 0.3109, 0.9653], ["O", 0.9996, 0.5175, 0.6106], ["O", 0.2301, 0.4937, 0.8177], ["O", 0.6946, 0.702, 0.9022], ["La", 0.1451, 0.73, 0.7389], ["O", 0.0918, 0.1853, 0.7247], ["O", 0.0758, 0.3861, 0.9161], ["N", 0.3585, 0.1227, 0.8055], ["N", 0.4942, 0.9827, 0.6148], ["N", 0.8077, 0.4217, 0.6679], ["La", 0.1576, 0.9192, 0.8385], ["N", 0.6889, 0.3562, 0.7862], ["La", 0.0555, 0.0117, 0.7657], ["O", 0.2391, 0.2773, 0.7751], ["La", 0.2693, 0.8904, 0.6387], ["O", 0.4672, 0.8369, 0.666], ["O", 0.6889, 0.2106, 0.8701], ["La", 0.4912, 0.2645, 0.8734], ["Al", 0.5046, 0.8177, 0.629], ["La", 0.9794, 0.4546, 0.8709], ["N", 0.9868, 0.4911, 0.9619], ["Al", 0.7986, 0.8673, 0.8275], ["Al", 0.8564, 0.8752, 0.6919], ["O", 0.9903, 0.3521, 0.7024], ["N", 0.7235, 0.9907, 0.836], ["Al", 0.0677, 0.4664, 0.8016], ["O", 0.6216, 0.2543, 0.7223], ["O", 0.5091, 0.4932, 0.6133], ["La", 0.1193, 0.4602, 0.6406], ["O", 0.8545, 0.7576, 0.8474], ["Al", 0.9679, 0.5064, 0.6917], ["O", 0.4431, 0.4551, 0.8788], ["La", 0.6188, 0.1089, 0.9316], ["O", 0.3884, 0.0765, 0.6699], ["Al", 0.5247, 0.5573, 0.7041], ["N", 0.4594, 0.908, 0.7868], ["O", 0.1722, 0.8216, 0.9649], ["La", 0.8268, 0.5979, 0.8007], ["Al", 0.8489, 0.7162, 0.8839], ["N", 0.1534, 0.6478, 0.6816], ["La", 0.2116, 0.9862, 0.9286], ["O", 0.6577, 0.3423, 0.6125], ["La", 0.8511, 0.9356, 0.9347], ["La", 0.5848, 0.119, 0.8165], ["O", 0.1787, 0.6795, 0.8825], ["La", 0.2157, 0.0678, 0.7024], ["O", 0.3768, 0.9182, 0.8482], ["O", 0.1845, 0.3243, 0.6106], ["O", 0.474, 0.5104, 0.7404], ["O", 0.3457, 0.6673, 0.9688], ["Al", 0.3254, 0.9679, 0.7805], ["O", 0.9884, 0.5406, 0.8246], ["N", 0.0818, 0.5171, 0.7642], ["O", 0.1581, 0.344, 0.9664], ["La", 0.7223, 0.5073, 0.9379], ["Al", 0.3615, 0.8217, 0.8792], ["O", 0.8343, 0.6981, 0.9655], ["Al", 0.7712, 0.0982, 0.8693], ["O", 0.1322, 0.8427, 0.7866], ["N", 0.837, 0.1573, 0.9606], ["O", 0.7545, 0.0314, 0.903], ["O", 0.8868, 0.7163, 0.6075], ["Al", 0.0045, 0.1987, 0.6941], ["N", 0.2629, 0.0939, 0.6129], ["La", 0.2945, 0.3559, 0.9257], ["O", 0.853, 0.0372, 0.6819], ["Al", 0.3408, 0.6906, 0.6881], ["O", 0.4337, 0.2303, 0.919], ["N", 0.318, 0.0241, 0.7427], ["N", 0.0709, 0.0321, 0.9613], ["O", 0.3861, 0.7555, 0.7239], ["La", 0.9291, 0.0139, 0.631], ["Al", 0.9049, 0.1358, 0.823], ["La", 0.4708, 0.2894, 0.7617], ["O", 0.9375, 0.2712, 0.7986], ["O", 0.4122, 0.6182, 0.9201], ["Al", 0.4907, 0.6587, 0.9535], ["O", 0.8268, 0.5414, 0.8904], ["Al", 0.8412, 0.6987, 0.7278], ["O", 0.9567, 0.2267, 0.8564], ["La", 0.1861, 0.6514, 0.9334], ["O", 0.8276, 0.7433, 0.7632], ["N", 0.3239, 0.6715, 0.6158], ["La", 0.4371, 0.7408, 0.8212], ["La", 0.3562, 0.2939, 0.6423], ["O", 0.3684, 0.5404, 0.6873], ["O", 0.643, 0.8186, 0.9655], ["N", 0.8664, 0.5412, 0.7215], ["La", 0.7452, 0.5902, 0.6429], ["O", 0.9943, 0.8576, 0.9026], ["N", 0.8598, 0.1843, 0.6159], ["La", 0.6836, 0.1883, 0.6427], ["O", 0.6547, 0.7322, 0.8063], ["O", 0.4813, 0.9899, 0.967], ["Al", 0.5161, 0.6368, 0.8896], ["O", 0.1294, 0.2188, 0.6667], ["La", 0.8343, 0.3111, 0.7532], ["Al", 0.994, 0.3301, 0.9502], ["O", 0.7139, 0.0277, 0.7406], ["N", 0.9869, 0.0221, 0.8144], ["O", 0.2517, 0.1311, 0.8638], ["N", 0.6985, 0.7227, 0.7085], ["O", 0.4734, 0.7478, 0.8702], ["N", 0.0001, 0.8757, 0.7168], ["La", 0.2302, 0.2691, 0.8238], ["N", 0.4959, 0.4957, 0.9625], ["O", 0.906, 0.8303, 0.6597], ["N", 0.674, 0.8326, 0.6161]]}, "definitions": "The barrier for holes is the channel's valence edge less the insulator's, and that for electrons is the insulator's conduction edge less the channel's. By our own rule, the glass's valence edge passes over one filled level for every 20 anions, which in oxides usually puts it 0.2 to 0.7 eV under the highest, and with nitrogen can put it further. Its conduction edge passes over up to as many empty levels that are spread over fewer than ten atoms.", "run_times": ["r²SCAN and HSE06 on the channel's crystal (8 atoms): 8 s on 16 vCPUs (Intel Xeon).", "melt, quench and vibrations of the glass with PET-MAD, 6 runs (104 atoms): 1,958 to 2,063 s each on 4 vCPUs (AMD EPYC).", "r²SCAN relaxation of the glass in the DFT code, 6 runs (104 atoms): 198 to 858 s each on 16 vCPUs (AMD EPYC, Intel Xeon).", "levels of the glass in the DFT code, once with HSE06 and twice with dielectric-dependent PBE0, 6 runs (104 atoms): 335 to 653 s each on 16 vCPUs (AMD EPYC, Intel Xeon).", "melt and quench of the insulator on the channel with PET-MAD, 10 runs (282 atoms): 725 to 1,823 s each on 16 vCPUs (AMD EPYC, Intel Xeon).", "r²SCAN relaxation of the stack in the DFT code, 10 runs (378 atoms): 339 to 571 s each on 16 vCPUs (AMD EPYC, Intel Xeon)."]}